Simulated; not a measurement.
{"formula": "Co2Rh", "space_group": "Cm", "property": "relaxed structure and formation energy", "method": {"name": "r²SCAN", "program": "dft", "known_error": "On magnetic metals in our tests, it missed measured formation enthalpies by 0.08 eV per atom and volumes by 2% on average. Its competing phases and elements may have used any of our builds. Put on one zero, their energies agreed within 0.13 meV per atom in nine of ten, but about one magnetic run in fifty ended in another state."}, "notes": ["A learned potential took the relaxation's first steps, and DFT finished it. No distortion of lower symmetry was looked for, except any that an order of spins or orbitals brings, so the crystal may be unstable against one.", "The hull is built from a list of measured and predicted phases of these elements, in the same method. Most of those were relaxed by a learned potential and then loosely by DFT, which in a few left the potential's cell as it was.", "In our tests the cohesive energies of 22 transition metals missed by 0.4 eV per atom on average, and a compound carries its elements' errors in proportion.", "The states at the Fermi level are averaged over about 0.1 eV.", "A label such as Co1 counts that element's sites, in the structure's order.", "The formation energy is relative to ferromagnetic fcc Co (lower in r²SCAN than its usual form) and fcc Rh.", "r²SCAN puts the magnetic metals Cr, Fe and Co too low in energy beside many of their compounds, so one that has been made can seem unstable, most of all where that element is among its competing phases. In our tests, the formation energies of CoSb, Co₂P, Zr₂Co, HfCo₂, FeGe, FeSi and Cr₃Si lay about 0.1 to 0.2 eV per atom above measured ones, but those of Pt's alloys with Cr or Fe (CrPt₃, FePt, FePt₃ and Fe₃Pt) lay about as far below.", "The calculation leaves out spin–orbit coupling, which is strong on Rh, and can change or remove the moments, and with them the order and any gap.", "r²SCAN can give a metal moments that are too large, or that the real one lacks, and can choose the wrong order."], "structure": {"cell": {"a": 9.365, "b": 2.624, "c": 6.055, "beta": 104.64}, "sites": [["Co", "2a", 0, 0, 0], ["Co", "2a", 0.0579, 0, 0.6084], ["Co", "2a", 0.3402, 0, 0.6707], ["Co", "2a", 0.6684, 0, 0.3469], ["Rh", "2a", 0.3914, 0, 0.2826], ["Rh", "2a", 0.717, 0, 0.9355]], "relaxed_in": "r²SCAN", "before_relaxation": {"source": "a calculated one from the Alexandria database", "space_group": "Cm", "cell": {"a": 9.463, "b": 2.626, "c": 6.12, "beta": 104.34}, "sites": [["Co", "2a", 0, 0, 0], ["Co", "2a", 0.0571, 0, 0.6142], ["Co", "2a", 0.3386, 0, 0.6709], ["Co", "2a", 0.6682, 0, 0.3478], ["Rh", "2a", 0.3924, 0, 0.2866], ["Rh", "2a", 0.7185, 0, 0.9396]]}}, "values": {"formation_energy_eV_per_atom": 0.027, "energy_above_hull_meV_per_atom": 48, "cohesive_energy_eV_per_atom": 4.94, "band_gap_eV": 0.0, "states_at_fermi_level_per_eV_per_atom": 0.78, "unenhanced_sommerfeld_coefficient_mJ_per_K2_per_mol_of_atoms": 1.85, "density_g_per_cm3": 10.19, "volume_Å3_per_atom": 12.0, "magnetic_order": "ferromagnetic", "kind_of_order_is_decided_in_this_method": true, "net_moment_μB_per_formula_unit": 4.6, "dimensions_of_bonding": 3, "is_polar": true, "nearest_neighbours_Å": {"Co–Co": 2.48, "Co–Rh": 2.51}, "neighbours": {"Co1": "5 Rh (2 at 2.53, 2 at 2.56 and 1 at 2.58 Å) and 7 Co at 2.54 to 2.64 Å [anticuboctahedron]", "Co2": "8 Co at 2.48 to 2.62 Å and 4 Rh (2 at 2.52 and 2 at 2.55 Å) [anticuboctahedron]", "Co3": "3 Rh (1 at 2.51 and 2 at 2.56 Å) and 9 Co at 2.53 to 2.62 Å [anticuboctahedron]", "Co4": "8 Co at 2.48 to 2.64 Å and 4 Rh (1 at 2.52, 2 at 2.58 and 1 at 2.64 Å) [anticuboctahedron]", "Rh1": "8 Co at 2.51 to 2.58 Å and 4 Rh (2 at 2.62 and 2 at 2.66 Å) [anticuboctahedron]", "Rh2": "8 Co at 2.52 to 2.64 Å and 4 Rh (2 at 2.62 and 2 at 2.66 Å) [anticuboctahedron]"}, "lowest_mixture_of_other_formulas": [{"formula": "Co7Rh6", "space_group": "R-3m", "share_of_atoms": 0.722, "formation_energy_eV_per_atom": -0.029, "structure_is_from": "our own calculations"}, {"formula": "Co", "share_of_atoms": 0.278}], "energy_above_that_mixture_meV_per_atom": 48}, "notes_on_the_results": {"notes": ["Another structure of this formula, one from Alexandria in space group C2/m, lies 38 meV per atom below the crystal. That structure has a formation energy of −0.011 eV per atom and 12.0 Å³ per atom, and is listed with 6 atoms in its primitive cell. On its own mesh of k-points, that structure's gap is zero in r²SCAN."]}, "run_times": {"relaxation_and_ground_state": ["The learned potential PET-OMat, first guess at the structure, which DFT may not use (6 atoms): 7 s on 4 vCPUs (Intel Xeon).", "r²SCAN single point, 2 runs (6 atoms): 19 s (120 k-points, spin-polarised) and 24 s (750 k-points, light settings) on 4 vCPUs (Intel Xeon).", "r²SCAN single point, 48 runs (spin-polarised): from 12 s (6 atoms, 750 k-points, light settings) to 65 s (12 atoms, 384 k-points, light settings) on 16 vCPUs, summing to 20 min.", "r²SCAN relaxation, 5 runs (spin-polarised): from 24 s (6 atoms, 540 k-points, 6 steps) to 58 s (12 atoms, 324 k-points, 6 steps) on 16 vCPUs (Intel Xeon), summing to 3.6 min.", "r²SCAN single point with band energies, 2 runs (6 atoms, 1,152 k-points, spin-polarised): 38 s (bands at 436 k-points) and 52 s (bands at 437 k-points) on 16 vCPUs (Intel Xeon).", "Together these used 6.6 vCPU-hours."]}}